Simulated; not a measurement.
{"formula": "Sr2CaSnS4", "space_group": "P2/m", "property": "effective masses", "method": {"name": "r²SCAN+rVV10 without spin–orbit coupling or phonons, as the bare bands' conductivity masses, averaged over each edge's carriers at 300 K", "program": "The DFT code and BoltzTraP2 26.3.1", "known_error": "In our tests against HSE06 with spin–orbit coupling, r²SCAN's mean masses were 8% off for the electrons of 12 semiconductors and 13% off for the holes of nine, which were mostly too light."}, "notes": ["A carrier's mass is the harmonic mean over directions.", "The distance to the next band is the least at one k-point, among the states within 0.1 eV of the edge.", "Coordinates of k are in the reciprocal axes of the conventional cell.", "The remaining notes are on the crystal's structure and ground state.", "The gap in r²SCAN+rVV10 is typically 20 to 30% too narrow, by our tests."], "values": {"electron_mass_mₑ": 0.46, "electron_masses_by_direction_mₑ": {"along b": 0.37, "along [101]": 0.39, "along [10−1]": 0.86}, "electron_density_of_states_mass_mₑ": 0.66, "effective_density_of_conduction_states_at_300_K_per_cm3": 1.3e+19, "conduction_bottom_at": "Γ", "distance_to_the_next_conduction_band_eV": 0.01, "hole_mass_mₑ": 0.71, "hole_masses_by_direction_mₑ": {"at 10° from the normal to the ab plane": 0.44, "along b": 0.76, "at 10° from a": 1.5}, "hole_density_of_states_mass_mₑ": 0.73, "effective_density_of_valence_states_at_300_K_per_cm3": 1.6e+19, "valence_top_at": "zone-boundary point k = (0, 0, 0.5)", "distance_to_the_next_valence_band_eV": 1.42}, "structure": {"cell": {"a": 7.19, "b": 4.164, "c": 7.246, "beta": 109.43}, "sites": [["Sr", "1a", 0, 0, 0], ["Sr", "1f", 0, 0.5, 0.5], ["Ca", "1e", 0.5, 0.5, 0], ["Sn", "1g", 0.5, 0, 0.5], ["S", "2m", 0.2605, 0, 0.7578], ["S", "2n", 0.2574, 0.5, 0.2473]], "relaxed_in": "r²SCAN+rVV10", "starting_structure": "a calculated one from the Alexandria database"}, "ground_state": {"method": "r²SCAN+rVV10", "program": "dft", "energy_above_hull_meV_per_atom": 57, "magnetic_order": "none"}, "run_times": {"this_property": ["r²SCAN+rVV10 single point with band energies, 2 runs (8 atoms, 48 k-points): 10 s (bands at 10 k-points) and 18 s (bands at 78 k-points) on 4 vCPUs (AMD EPYC).", "r²SCAN+rVV10 single point with band energies, 4 runs (8 atoms, 48 k-points): from 8 s (bands at 289 k-points) to 8 s (bands at 320 k-points) on 16 vCPUs (AMD EPYC), summing to 32 s.", "BoltzTraP2, band interpolation and Boltzmann transport (8 atoms, 3 bands, 597 irreducible k-points): 30 s on 4 vCPUs (AMD EPYC).", "Together these used 12 vCPU-minutes."]}}